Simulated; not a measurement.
{"formula": "Sr6Fe5O15", "space_group": "P1", "property": "a calculation that gave no result", "of": {"calculation": "a slab", "settings": {"faces": 3, "most_electrons": 3000, "hybrid_electrons": 1200, "states": true, "thickness": 12, "hybrid": true}, "face": "(0 0 1)", "cut": "2 of 2"}, "method": {"name": "a slab, for the crystal as relaxed in r²SCAN+U (U = 2.5 eV on Fe)", "program": "dft"}, "notes": ["The remaining notes are on the crystal's structure and ground state.", "In our tests on oxides, the gap in r²SCAN with a U missed measured ones by 0.5 eV on average, and was about as often too wide as too narrow.", "r²SCAN+U can choose the wrong magnetic order, or give one to a crystal that really has none.", "With a U, an order of the d orbitals can distort a crystal far more than it really does."], "caution": "Some of these results are doubtful; see the notes after them.", "structure": {"cell": {"a": 7.008, "b": 7.026, "c": 7.058, "alpha": 87.22, "beta": 86.62, "gamma": 87.08}, "sites": [["Sr", "1a", 0, 0, 0], ["Sr", "1a", 0.1242, 0.5338, 0.8096], ["Sr", "1a", 0.2847, 0.3547, 0.3556], ["Sr", "1a", 0.4597, 0.8497, 0.1742], ["Sr", "1a", 0.6401, 0.7094, 0.6351], ["Sr", "1a", 0.8247, 0.1796, 0.4984], ["Fe", "1a", 0.0437, 0.7521, 0.4067], ["Fe", "1a", 0.2386, 0.9519, 0.5923], ["Fe", "1a", 0.4385, 0.1537, 0.7956], ["Fe", "1a", 0.6428, 0.361, 0.9936], ["Fe", "1a", 0.8445, 0.5603, 0.1982], ["O", "1a", 0.1006, 0.6398, 0.1453], ["O", "1a", 0.1438, 0.0167, 0.3359], ["O", "1a", 0.183, 0.203, 0.7189], ["O", "1a", 0.3071, 0.6959, 0.4956], ["O", "1a", 0.3599, 0.8974, 0.8477], ["O", "1a", 0.3915, 0.2174, 0.0446], ["O", "1a", 0.4941, 0.0746, 0.5397], ["O", "1a", 0.4961, 0.4011, 0.7439], ["O", "1a", 0.5924, 0.4904, 0.2489], ["O", "1a", 0.6911, 0.1109, 0.8583], ["O", "1a", 0.7659, 0.6006, 0.9295], ["O", "1a", 0.789, 0.8125, 0.2848], ["O", "1a", 0.8932, 0.3068, 0.1333], ["O", "1a", 0.9439, 0.5016, 0.4873], ["O", "1a", 0.9796, 0.8632, 0.6603]], "relaxed_in": "r²SCAN+U (U = 2.5 eV on Fe)", "starting_structure": "a guess, made by putting other elements into another crystal's structure, and relaxing or resizing it with learned potentials"}, "ground_state": {"method": "r²SCAN+U", "program": "dft", "energy_above_hull_meV_per_atom": 94, "magnetic_order": "ferrimagnetic", "kind_of_order_is_decided_in_this_method": false}, "notes_on_the_results": {"notes": ["Those differ slightly, which adds to the error of any difference between the runs, and can by itself fail a check.", "The slab of (0 0 1) gave no values. A run needed more time or memory than it was given.", "The remaining notes are on the crystal's structure and ground state.", "The crystal's relaxation began in space group R32 with 26 atoms in the primitive cell, and didn't keep that symmetry.", "The magnetic order is undecided, since the states that were compared may fill their orbitals differently."]}, "run_times": {"this_calculation": ["The learned potential PET-OMat, first guess at the structure, which DFT may not use (26 atoms): 11 s on 4 vCPUs (Intel Xeon).", "The learned potential PET-OMat, screening and relaxations of candidate slabs, 6 runs: from 85 s (at most 96 atoms, 1 face) to 6.7 min (at most 96 atoms, 12 faces) on 16 vCPUs (AMD EPYC), summing to 17 min.", "r²SCAN+U single point, 22 runs (spin-polarised): from 32 s (26 atoms, 80 k-points) to 37 min (104 atoms, 48 k-points, cell with vacuum) on 16 vCPUs, summing to 2.6 h.", "r²SCAN+U single point, with its SCF unconverged, 3 runs (78 atoms, 64 k-points, spin-polarised, cell with vacuum): 71 min to 2.1 h each on 32 vCPUs, summing to 5.0 h.", "r²SCAN+U single point, with its SCF unconverged, 4 runs (78 atoms, 16 k-points, spin-polarised, cell with vacuum): 65 to 92 min each on 16 vCPUs, summing to 4.9 h.", "r²SCAN+U single point, out of memory, 5 runs (78 atoms, spin-polarised, cell with vacuum): from 3 s (16 k-points) to 31 s (64 k-points) on 32 vCPUs, summing to 79 s.", "r²SCAN+U single point, 4 runs (78 atoms, spin-polarised, cell with vacuum): from 66 min (64 k-points) to 4.1 h (16 k-points) on 32 vCPUs (Intel Xeon), summing to 9.5 h.", "r²SCAN+U single point (78 atoms, 16 k-points, spin-polarised, cell with vacuum): 47 min on 16 vCPUs (AMD EPYC).", "r²SCAN+U relaxation in a fixed cell, 5 runs (spin-polarised): from 77 s (26 atoms, 80 k-points, 7 steps) to 23 min (78 atoms, 36 k-points, cell with vacuum, 14 steps) on 16 vCPUs, summing to 47 min.", "r²SCAN+U single point with band energies, 3 runs (spin-polarised): from 18 s (26 atoms, 3×3×3 k-mesh, bands at 1 k-point) to 13 min (78 atoms, 64 k-points, bands at 20 k-points, cell with vacuum) on 16 vCPUs (AMD EPYC), summing to 14 min.", "HSE06 single point with band energies (26 atoms, 3×3×3 k-mesh, bands at 4 k-points, spin-polarised): 2.1 min on 16 vCPUs (AMD EPYC).", "HSE06 single point, with its SCF unconverged (52 atoms, 9 k-points, spin-polarised, cell with vacuum): 6.1 min on 16 vCPUs (AMD EPYC).", "HSE06 single point (52 atoms, 9 k-points, spin-polarised, cell with vacuum): 5.1 h on 16 vCPUs (Intel Xeon).", "Together these used 699 vCPU-hours."]}}